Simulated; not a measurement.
{"formula": "RbCuCl2F", "space_group": "I4/mcm", "property": "refractive index and optical absorption", "method": {"name": "r²SCAN by independent particles, moved to HSE06's gap, without excitons, local fields, phonons or spin–orbit coupling", "program": "dft", "known_error": "We have no test on magnets, and in our tests on 54 other crystals with direct gaps over 1.2 eV, it missed the refractive index measured below the gap by 3% on average."}, "notes": ["The onsets share the error of HSE06's gap. In our tests on 44 magnetic insulators of 3d metals, HSE06 missed the measured gap, mostly an edge of absorption, by 0.7 eV on average, and was usually too wide.", "The remaining notes are on the crystal's structure and ground state.", "r²SCAN can choose the wrong magnetic order, or give one to a crystal that really has none."], "caution": "Some of these results are doubtful; see the notes after them.", "structure": {"cell": {"a": 7.473, "c": 7.769}, "sites": [["Rb", "4a", 0, 0, 0.25], ["Cu", "4d", 0, 0.5, 0], ["Cl", "8h", 0.2122, 0.7122, 0], ["F", "4b", 0, 0.5, 0.25]], "relaxed_in": "r²SCAN", "starting_structure": "a calculated one, made by putting other elements into a structure from the Materials Project or the Crystallography Open Database and relaxing it with the learned potential PET-OMat"}, "values": {"refractive_index_at_long_wavelengths": 1.8, "electronic_permittivity": 3.23, "refractive_index_at_589_nm": 1.87, "refractive_index_at_589_nm_by_polarisation": {"across c": 1.84, "along c": 1.93}, "birefringence_at_long_wavelengths": 0.045, "birefringence_at_589_nm": 0.084, "abbe_number": 13, "onset_of_direct_absorption_at_1_per_μm_eV": 3.62, "onset_above_band_gap_eV": 0.2, "onset_of_direct_absorption_at_10_per_μm_eV": 3.75, "direct_absorption_at_589_nm_per_μm": 0, "efficiency_of_an_ideal_solar_cell_0.5_μm_thick_by_direct_absorption_percent": 0.9}, "ground_state": {"method": "r²SCAN", "program": "dft", "energy_above_hull_meV_per_atom": 31, "magnetic_order": "antiferromagnetic"}, "notes_on_the_results": {"notes": ["Every transition is moved up by 2.23 eV, which makes the least direct gap 3.42 eV, as in HSE06. That is also its band gap.", "The transition across r²SCAN's least direct gap is forbidden or nearly so: its Kane energy 2|p|²/m is under 0.01 eV. The first transition at that point whose mean Kane energy is 1 eV or more lies 0.60 eV higher.", "Some polarisation reaches 1 per μm at 3.58 eV, and at 3.70 eV all of them do, a spread of 0.12 eV. By axis, it is first reached at 3.70 eV across c and 3.58 eV along c.", "Up to 10 eV, the mean ε₂, smoothed by 0.1 eV, has peaks of 6.4 at 4.1 eV, 1.2 at 5.2 eV, 0.87 at 6.1 eV and 0.50 at 7.2 eV.", "The shift exceeds the gap that it corrects, so the strength of the absorption near the edge is uncertain. Where that absorption is strong, the index is uncertain too, even at long wavelengths. In a magnet one shift for all transitions is crude, and those within an ion's own shell, which colour many such crystals, are missing.", "The remaining notes are on the crystal's structure and ground state.", "Without a U, the gap in r²SCAN of a compound with moments on an open d shell can be several times too narrow."]}, "run_times": {"this_property": ["HSE06 single point with band energies (20 atoms, 3×3×3 k-mesh, bands at 5 k-points, spin-polarised): 42 s on 16 vCPUs (Intel Xeon).", "r²SCAN single point with independent-particle optics (20 atoms, 5×5×5 k-mesh, 180 bands, k·p interpolation between the k-points, spin-polarised): 34 s on 16 vCPUs (AMD EPYC).", "r²SCAN single point with independent-particle optics (20 atoms, 5×5×5 k-mesh, 1 k-point for the optics, 29 empty bands, spin-polarised): 30 s on 16 vCPUs (Intel Xeon).", "Together these used 28 vCPU-minutes."]}}